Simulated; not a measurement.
{"formula": "VAsO2", "space_group": "C2/m", "property": "band gap", "method": {"name": "HSE06, without phonons or spin–orbit coupling", "program": "dft", "known_error": "In our tests HSE06 left no gap in two magnets that are measured to have one of about 1 eV or more."}, "notes": ["The calculation keeps the crystal's symmetry, so it could miss a gap that needs orbitals or charges to order, or atoms to pair.", "The remaining notes are on the crystal's structure and ground state.", "r²SCAN+U can choose the wrong magnetic order, or give one to a crystal that really has none.", "With a U, an order of the d orbitals can distort a crystal far more than it really does."], "caution": "The crystal's structure or ground state is in some doubt; see the notes after the results.", "values": {"band_gap_eV": 0.0, "sizes_of_the_largest_moments_within_atomic_spheres_μB": {"V": 1.52}}, "structure": {"cell": {"a": 5.253, "b": 2.967, "c": 6.52, "beta": 104.53}, "sites": [["V", "2a", 0, 0, 0], ["As", "2d", 0, 0.5, 0.5], ["O", "4i", 0.3916, 0, 0.166]], "relaxed_in": "r²SCAN+U (U = 1 eV on V)", "starting_structure": "a calculated one from the Alexandria database"}, "ground_state": {"method": "r²SCAN+U", "program": "dft", "energy_above_hull_meV_per_atom": 218, "band_gap_eV": 0.0, "magnetic_order": "antiferromagnetic"}, "notes_on_the_results": {"notes": ["The remaining notes are on the crystal's structure and ground state.", "The crystal's relaxation began in space group R-3m with 4 atoms in the primitive cell, and didn't keep that symmetry.", "The crystal comes out as a metal with its U, which suits insulators: a U favours moments, and an order of charges or orbitals that would open a gap can be missed."]}, "run_times": {"this_property": ["HSE06 single point with band energies, 2 runs (16 atoms, 75 k-points, bands at 10 k-points, spin-polarised): 88 s to 2.3 min each on 16 vCPUs (AMD EPYC).", "PBEsol+U single point, 2 runs (16 atoms, 15 k-points, spin-polarised): 8 s each on 4 vCPUs (AMD EPYC).", "PBEsol+U search for the lowest filling of the orbitals (16 atoms, 15 k-points, spin-polarised, light settings): 2.3 min on 4 vCPUs (AMD EPYC).", "Together these used 70 vCPU-minutes."]}}